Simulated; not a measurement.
{"formula": "Ag2HgSn2Br6", "space_group": "P-1", "property": "Bader charges", "method": {"name": "r²SCAN+rVV10, with Bader's analysis of the density", "program": "our DFT code", "known_error": "In our tests on over 100 crystals, our DFT code's and VASP's mean charges of an element differed by 0.01 e in the median, and by about 0.3 e at most, in perchlorates, where our DFT code's match a calculation with all the electrons."}, "notes": ["A Bader charge is not an oxidation state: in a salt it's usually smaller, and in an alloy it also counts how the atoms share the space.", "Our own script averages the atoms' charges, and gives any maximum of the density on a bond between two like atoms of a non-metal or metalloid to those atoms.", "The values leave out spin–orbit coupling.", "The remaining notes are on the crystal's structure and ground state.", "r²SCAN+rVV10 puts Cu's and Ag's filled d levels too high, so such a compound's gap is typically 1 to 2 eV too narrow, and can close."], "caution": "The crystal's structure or ground state is in some doubt; see the notes after the results.", "structure": {"cell": {"a": 7.235, "b": 6.877, "c": 7.008, "alpha": 94.1, "beta": 70.97, "gamma": 77.99}, "sites": [["Ag", "2i", 0.0813, 0.7657, 0.6056], ["Hg", "1a", 0, 0, 0], ["Sn", "2i", 0.3311, 0.2971, 0.944], ["Br", "2i", 0.0229, 0.4242, 0.7364], ["Br", "2i", 0.3004, 0.9676, 0.3591], ["Br", "2i", 0.4646, 0.6104, 0.7753]], "relaxed_in": "r²SCAN+rVV10", "starting_structure": "a calculated one from the Alexandria database"}, "values": {"mean_charges_e": {"Ag": 0.49, "Hg": 0.02, "Sn": 1.16, "Br": -0.55}, "mean_basin_volumes_Å3": {"Ag": 20.4, "Hg": 32.0, "Sn": 24.2, "Br": 32.9}}, "ground_state": {"method": "r²SCAN+rVV10", "program": "our DFT code", "energy_above_hull_meV_per_atom": 56, "magnetic_order": "none"}, "notes_on_the_results": {"notes": ["The remaining notes are on the crystal's structure and ground state.", "The crystal's relaxation moved far from the starting structure."]}, "run_times": {"this_property": ["Our DFT code, r²SCAN+rVV10 single point with Bader charges (11 atoms, 140 k-points): 11 s on 16 vCPUs (AMD EPYC)."]}}